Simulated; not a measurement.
{"formula": "TaV2Mo8", "space_group": "C2/m", "property": "plasma frequency and Fermi velocity", "method": {"name": "r²SCAN", "program": "The DFT code and BoltzTraP2 26.3.1", "known_error": "In our tests on 28 metals, its plasma frequencies missed the measured ones by 13% in the median and were mostly too high, most of all in the magnets Fe and FeSn, at 1.7 and 2.6 times the measured."}, "notes": ["BoltzTraP2 interpolated the bands from 7454 irreducible k-points. The sums over the Fermi surface are at 300 K, without spin–orbit coupling. The plasma frequency is Drude's, unscreened. All electrons are taken to have one mean free path λ, which isn't calculated. Correlations that make electrons heavier are left out."], "values": {"plasma_frequency_eV": 6.43, "rms_fermi_velocity_1e5_m_per_s": 7.07, "resistivity_times_mean_free_path_1e-16_ohm_m2": 8.9, "lowest_plasma_frequency_eV": 6.03, "highest_plasma_frequency_eV": 6.65, "resistivity_times_mean_free_path_along_best_axis_1e-16_ohm_m2": 8.43, "resistivity_times_mean_free_path_along_worst_axis_1e-16_ohm_m2": 9.98}, "structure": {"cell": {"a": 12.93, "b": 4.421, "c": 6.838, "beta": 120.09}, "sites": [["Ta", "2a", 0, 0, 0], ["V", "4i", 0.091, 0, 0.4586], ["Mo", "4i", 0.1812, 0, 0.904], ["Mo", "4i", 0.2725, 0, 0.3644], ["Mo", "4i", 0.3608, 0, 0.8123], ["Mo", "4i", 0.4559, 0, 0.2771]], "relaxed_in": "r²SCAN", "starting_structure": "a calculated one from the Alexandria database"}, "ground_state": {"method": "r²SCAN", "program": "dft", "energy_above_hull_meV_per_atom": 27, "magnetic_order": "none"}, "notes_on_the_results": {"notes": ["The plasma frequency is 6.65 eV at 4° from c, 6.60 along b and 6.03 at 4° from the normal to the bc plane, with a root mean square of 6.43. On their own k-mesh, these sums have 0.49 states per eV and atom at the Fermi level.", "The resistivity times λ is 8.43 × 10⁻¹⁶ Ω m² along b, 8.47 at 12° from c and 9.98 at 12° from the normal to the bc plane, with a harmonic mean of 8.90."]}, "run_times": {"this_property": ["r²SCAN single point with band energies, 17 runs (11 atoms, 270 k-points): from 15 s (bands at 144 k-points) to 35 s (bands at 1,065 k-points) on 16 vCPUs, summing to 7.4 min.", "BoltzTraP2, band interpolation and Boltzmann transport, 4 runs (11 atoms): from 6 s (6 bands, 144 irreducible k-points) to 55 s (7 bands, 2,659 irreducible k-points) on 4 vCPUs (AMD EPYC), summing to 84 s.", "BoltzTraP2, band interpolation and Boltzmann transport (11 atoms, 7 bands, 7,454 irreducible k-points): 5.2 min on 32 vCPUs (AMD EPYC).", "Together these used 4.8 vCPU-hours."]}}